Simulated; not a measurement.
{"reaction": "InEt3 + NH3 → InEt2(NH2) + C2H6", "what": "Exchange of Et in triethylindium with NH3, in the gas", "ligands": {"Et": "ethyl", "NH2": "amido"}, "about": "Each species is calculated as one uncharged molecule in vacuum, in its lowest form found, whatever its form in a real solid, liquid or vapour. Molecules are chosen to fill series, and some have never been made.", "series": ["Exchange of Et in MEt3 with NH3, in the gas", "Exchange of X in InX3 with NH3, in the gas", "Exchange of Et in InEt3 with a co-reactant, in the gas"], "method": {"program": "The DFT code, in Gaussian basis sets, with all electrons and scalar relativity (X2C).", "structures": "Shapes, conformers and spins were searched with the learned potential OrbMol-v2. The lowest few of each spin were then relaxed in PBE0-D3(BJ), which also gave the harmonic vibrations. That used x2c-TZVPPall on C and H, and the energies' basis on other atoms.", "energies": "Single points on those structures, each with a search for lower electronic states, in x2c-TZVPPall (quadruple zeta from K on) with added diffuse functions, and with no counterpoise correction. Open shells are unrestricted, and so is a singlet where that lowers it. Each species has the spin that is lowest in ωB97M-V, which is the main method. ωB97M(2) is a double hybrid.", "CCSD(T)": "On restricted Hartree–Fock orbitals, in x2c-TZVPPall, plus MP2's change on going to x2c-QZVPPall with added diffuse functions. Hf to Hg instead have cc-pwCVTZ-PP and cc-pwCVQZ-PP, with core potentials. The valence is correlated, with any shells just under it, and the rest is frozen. It isn't extrapolated to a complete basis.", "thermal_terms": "An ideal gas at 1 bar, of rigid rotors with PBE0-D3(BJ)'s unscaled harmonic vibrations. The entropy of modes under about 100 cm⁻¹ is damped by Grimme's formula. Only one conformer counts, so entropies and free energies of floppy molecules are rough. All the methods share these terms, and the spin–orbit shift.", "charges_and_bond_orders": "Intrinsic charges and spin populations come from the DFT code's own form of intrinsic atomic orbitals, and bond orders are Wiberg–Mayer indices in similar orbitals.", "spin_orbit_coupling": "Its shift is that of self-consistent two-component PBE0, in a triple-zeta basis with spin–orbit core potentials on heavy atoms. A light degenerate radical has its first-order lowering instead, and a free F, Cl or Br atom has its hydride's shift plus that lowering (an atom's from the DFT code's built-in PBE atom)."}, "check_against_measurements": "This reaction counts as unchecked, as the check had too few cases like it. On 30 measured exchange enthalpies (nearly all the mean, per ligand, of replacing all of a centre's halides, methyls or hydrides with HF or water), ωB97M-V is off by a mean of 5 kJ/mol (11%), and passes the marks that were set beforehand.", "check_of_the_search": "Of 139 random reactions that were searched again, with 2.5 times the effort and other random starts, 0 of 263 species and 2 of 32 saddles came out over 4 kJ/mol lower. The largest fall in a barrier was 41 kJ/mol (13%). The reaction enthalpies moved by a mean of 0.1 kJ/mol (0.04%). That leaves out 1 whose repeat hadn't ended.", "products_less_reactants": {"enthalpy_at_298_K_kJ_per_mol": {"ωB97M-V": -54.7, "PBE0-D3(BJ)": -52.0, "r²SCAN-D4": -59.3, "ωB97M(2)": -57.5, "CCSD(T)": -55.6}, "agreement": "The 5 values agree on its sign. They span 7 kJ/mol, or 13% of ωB97M-V's.", "its_parts_kJ_per_mol": {"ωB97M-V electronic energy": -55.9, "spin–orbit shift": 0.2, "PBE0-D3(BJ) zero-point energy": 3.6, "heating to 298 K": -2.6}, "PBE0-D3(BJ)_entropy_at_298_K_J_per_mol_K": -5, "ωB97M-V_Gibbs_energy_at_1_bar_kJ_per_mol": {"298 K": -53, "500 K": -54, "700 K": -55}, "D3(BJ)_dispersion's_part_of_PBE0's_value_kJ_per_mol": 3.1}, "barrier": {"path": "One step, in the reactant's spin, in which one molecule of the co-reactant binds to the centre, and passes a hydrogen to the leaving ligand's donor atom. No other mechanism was searched, and one may be faster. Any complex of the two reactants isn't calculated here. Where a Lewis acid meets a base such as NH3 or H2O, the barrier from their complex can be higher by 100 kJ/mol or more.", "search": "It's the lowest found in 32 tries with the learned potential OrbMol-v2, refined in PBE0-D3(BJ). Only the potential's own saddle, which lies close by, was followed downhill to both sides.", "check_against_measurements": "This kind of step is unchecked, as the check had no such case. A check on 9 measured activation energies (of β-hydride elimination from alkyls of B, Al and Ga, and of the decay of SiH4, Si2H6 and GeH4) missed its marks, as only 5 gave a saddle in PBE0. With ωB97M-V added for such saddles, 9 of the same cases give one, and ωB97M-V is off by a mean of 10 kJ/mol (6.3%), and most on Si2H6, whose saddle lies under its products. Its changes between like molecules are 83% off, and too few are clear for a verdict.", "from_the_separate_reactants_to_the_saddle_without_tunnelling": {"enthalpy_at_298_K_kJ_per_mol": {"ωB97M-V": 62.9, "PBE0-D3(BJ)": 52.2, "r²SCAN-D4": 43.1, "ωB97M(2)": 63.8, "CCSD(T)": 63.7}, "agreement": "The 5 values agree on its sign. They span 21 kJ/mol, or 33% of ωB97M-V's.", "its_parts_kJ_per_mol": {"ωB97M-V electronic energy": 71.0, "spin–orbit shift": 0.3, "PBE0-D3(BJ) zero-point energy": -3.3, "heating to 298 K": -5.2}, "PBE0-D3(BJ)_entropy_at_298_K_J_per_mol_K": -157, "ωB97M-V_Gibbs_energy_at_1_bar_kJ_per_mol": {"298 K": 110, "500 K": 141, "700 K": 171}, "D3(BJ)_dispersion's_part_of_PBE0's_value_kJ_per_mol": -13.9}, "saddle_in_PBE0-D3(BJ)": {"imaginary_wavenumber_cm⁻¹": 1524, "breaking": [{"bond": "N–H", "length_Å": 1.317, "order": 0.42}, {"bond": "In–C", "length_Å": 2.495, "order": 0.3}], "forming": [{"bond": "C–H", "length_Å": 1.432, "order": 0.39}, {"bond": "In–N", "length_Å": 2.221, "order": 0.51}], "moving_hydrogen's_intrinsic_charge_e": 0.27, "centre's_intrinsic_charge_e": 0.98, "atoms_Å": "In 0.000 0.000 0.000; C -1.762 2.223 1.230; C -0.361 1.640 1.360; H -2.532 1.470 1.415; H -1.931 3.041 1.938; H -1.943 2.624 0.230; H -0.185 1.279 2.376; H 0.398 2.404 1.173; C -2.067 -2.744 -0.586; C -2.096 -1.353 0.035; H -2.752 -3.448 -0.104; H -2.339 -2.707 -1.645; H -1.068 -3.185 -0.533; H -3.118 -0.959 0.078; H -1.809 -1.422 1.097; C 1.575 -1.878 -1.893; C 1.546 -1.449 -0.432; H 2.362 -2.614 -2.086; H 0.630 -2.331 -2.200; H 1.758 -1.032 -2.561; H 2.508 -1.028 -0.131; H 1.371 -2.309 0.220; N -1.140 0.353 -1.873; H -1.728 -0.474 -1.034; H -1.603 1.235 -2.050; H -0.806 -0.020 -2.751"}}, "rates": {"method": "Transition-state theory for this one path, with no tunnelling or recrossing, for a free precursor molecule in 100 Pa of the co-reactant. It's capped where the step or its reverse would outrun the collisions of hard spheres 5 Å across. Where the two bind by over about 90 kJ/mol, most of the precursor can be held as their complex, and reacts more slowly than this. It's the forward rate alone, in the high-pressure limit, so a small molecule at a reactor's pressure can be far slower, and a surface far faster. The rates aren't checked against measurements, and an error of 10 kJ/mol changes one 8-fold at 300 °C. The methods share their entropies, whose error can be tenfold too, and isn't in the spread.", "200 °C": {"log10_of_the_rate_per_s": {"ωB97M-V": -5.1, "PBE0-D3(BJ)": -3.9, "r²SCAN-D4": -2.9, "ωB97M(2)": -5.2, "CCSD(T)": -5.2}, "spread_across_methods_in_powers_of_ten": 2.3, "in_ωB97M-V": {"set_by": "the saddle", "ΔH_kJ_per_mol": 64, "log10_of_the_prefactor_of_exp(−ΔH/RT)_per_s": 1.9}}, "300 °C": {"log10_of_the_rate_per_s": {"ωB97M-V": -3.7, "PBE0-D3(BJ)": -2.8, "r²SCAN-D4": -1.9, "ωB97M(2)": -3.8, "CCSD(T)": -3.8}, "spread_across_methods_in_powers_of_ten": 1.9, "in_ωB97M-V": {"set_by": "the saddle", "ΔH_kJ_per_mol": 64, "log10_of_the_prefactor_of_exp(−ΔH/RT)_per_s": 2.1}}, "400 °C": {"log10_of_the_rate_per_s": {"ωB97M-V": -2.8, "PBE0-D3(BJ)": -2.0, "r²SCAN-D4": -1.3, "ωB97M(2)": -2.9, "CCSD(T)": -2.9}, "spread_across_methods_in_powers_of_ten": 1.6, "in_ωB97M-V": {"set_by": "the saddle", "ΔH_kJ_per_mol": 65, "log10_of_the_prefactor_of_exp(−ΔH/RT)_per_s": 2.3}}}, "species": [{"species": "InEt3", "name": "triethylindium", "formula": "C6H15In", "spin": "singlet", "starts_relaxed": {"by the learned potential": 32, "by DFT, until clearly higher": 3}, "in_PBE0-D3(BJ)": {"bonds_to_the_centre": [{"ligand": "Et", "count": 3, "distances_Å": {"In–C": 2.179}, "bond_order": 0.83, "relaxed_force_constant_N_per_m": 174, "ligand's_intrinsic_charge_e": -0.31}], "angles_degrees": {"C–In–C": [120]}, "centre's_charge_e": {"intrinsic": 0.94, "Bader": 1.2}, "dipole_moment_D": 0.06, "highest_filled_level_eV": -6.42, "orbital_gap_eV": 5.51, "zero_point_energy_kJ_per_mol": 505.0, "entropy_at_298_K_J_per_mol_K": 463, "strongest_harmonic_infrared_bands_[cm⁻¹,km/mol]": [[484, 91], [3023, 200], [3037, 52], [3084, 103], [3106, 122]], "atoms_Å": "In 0.000 0.000 0.000; C -1.177 2.696 1.109; C 0.153 2.005 0.838; H -1.796 2.124 1.804; H -1.046 3.693 1.542; H -1.763 2.819 0.195; H 0.740 1.920 1.759; H 0.771 2.600 0.158; C -1.951 -2.257 -0.988; C -1.944 -0.967 -0.178; H -2.946 -2.712 -1.033; H -1.630 -2.090 -2.019; H -1.274 -3.004 -0.567; H -2.639 -0.236 -0.601; H -2.301 -1.150 0.841; C 3.069 -0.205 -0.645; C 1.798 -1.044 -0.652; H 3.945 -0.779 -0.968; H 2.990 0.657 -1.312; H 3.292 0.187 0.350; H 1.909 -1.920 -0.004; H 1.600 -1.446 -1.650"}}, {"species": "NH3", "name": "ammonia", "formula": "H3N", "smiles": "N", "spin": "singlet"}, {"species": "InEt2(NH2)", "name": "amidodiethylindium", "formula": "C4H12InN", "spin": "singlet", "starts_relaxed": {"by the learned potential": 32, "by DFT, until clearly higher": 3}, "in_PBE0-D3(BJ)": {"bonds_to_the_centre": [{"ligand": "Et", "count": 2, "distances_Å": {"In–C": 2.163}, "bond_order": 0.84, "relaxed_force_constant_N_per_m": 184, "ligand's_intrinsic_charge_e": -0.29}, {"ligand": "NH2", "count": 1, "distances_Å": {"In–N": 2.03}, "bond_order": 0.98, "relaxed_force_constant_N_per_m": 274, "ligand's_intrinsic_charge_e": -0.39}], "angles_degrees": {"C–In–C": [136], "C–In–N": [112]}, "centre's_charge_e": {"intrinsic": 0.96, "Bader": 1.3}, "dipole_moment_D": 0.73, "highest_filled_level_eV": -6.53, "orbital_gap_eV": 6.02, "zero_point_energy_kJ_per_mol": 403.1, "entropy_at_298_K_J_per_mol_K": 423, "strongest_harmonic_infrared_bands_[cm⁻¹,km/mol]": [[178, 86], [582, 71], [638, 80], [3028, 114], [3115, 70]], "atoms_Å": "In 0.000 0.000 0.000; C -1.500 0.269 2.696; C -1.551 -0.540 1.408; H -0.551 0.136 3.220; H -2.295 -0.021 3.390; H -1.612 1.339 2.507; H -2.514 -0.417 0.906; H -1.456 -1.610 1.614; C 1.854 0.080 -2.479; C 0.597 -0.623 -1.983; H 1.723 1.164 -2.515; H 2.710 -0.115 -1.829; H 2.132 -0.245 -3.486; H 0.735 -1.708 -1.970; H -0.245 -0.438 -2.655; N 1.200 1.471 0.721; H 1.100 1.904 1.624; H 1.986 1.863 0.229"}}, {"species": "C2H6", "name": "ethane", "formula": "C2H6", "smiles": "CC", "spin": "singlet"}], "run_times": ["search over shapes, conformers and spins, with the learned potential OrbMol-v2, 4 runs (4 to 22 atoms): 11 to 313 s each on 4 vCPUs (AMD EPYC, Intel Xeon).", "PBE0-D3(BJ) relaxations and vibrations, in the DFT code, 2 runs (18 to 22 atoms): 114 to 165 s each on 8 vCPUs (AMD EPYC).", "single points in four functionals, with PBE0's charges and bond orders, in the DFT code, 3 runs (18 to 26 atoms): 74 to 113 s each on 8 vCPUs (AMD EPYC).", "PBE0-D3(BJ) relaxations and vibrations, in the DFT code, 2 runs (4 to 8 atoms): 7 to 12 s each on 4 vCPUs (AMD EPYC).", "single points in four functionals, with PBE0's charges and bond orders, in the DFT code, 2 runs (4 to 8 atoms): 15 to 19 s each on 4 vCPUs (AMD EPYC).", "PBE0 single points without and with spin–orbit coupling, in the DFT code, 2 runs (22 to 26 atoms): 8 to 12 s each on 8 vCPUs (AMD EPYC).", "CCSD(T) in a triple-zeta basis, and MP2 in a quadruple-zeta one, in the DFT code (22 atoms): 199 s on 32 vCPUs (AMD EPYC).", "PBE0 single points without and with spin–orbit coupling, in the DFT code, 3 runs (4 to 18 atoms): 3 to 13 s each on 4 vCPUs (AMD EPYC).", "CCSD(T) in a triple-zeta basis, and MP2 in a quadruple-zeta one, in the DFT code, 2 runs (4 to 8 atoms): 3 to 8 s each on 4 vCPUs (AMD EPYC).", "CCSD(T) in a triple-zeta basis, and MP2 in a quadruple-zeta one, in the DFT code (18 atoms): 128 s on 16 vCPUs (AMD EPYC).", "search for the saddle point, with the learned potential OrbMol-v2 (26 atoms): 537 s on 4 vCPUs (AMD EPYC).", "PBE0-D3(BJ) saddle search and vibrations, in the DFT code (26 atoms): 121 s on 8 vCPUs (AMD EPYC).", "CCSD(T) in a triple-zeta basis, and MP2 in a quadruple-zeta one, in the DFT code (26 atoms): 27 s on one H100."]}